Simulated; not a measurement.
{"formula": "TaZnGa2", "space_group": "I-4m2", "property": "orbital make-up of the electronic states", "method": {"name": "r²SCAN, with Löwdin's projections of the states", "program": "our DFT code", "known_error": "In our tests on 61 crystals, our DFT code and VASP agreed within 0.05 eV on a centre and 1 point on a share nine times in ten, but another choice of orbitals often changes a share by 10 to 60% of itself, and typically moves a centre by 0.1 eV, or by 0.3 for an early metal's d and 0.7 for a metal's p."}, "notes": ["Our DFT code projects the states on free atoms' orbitals, made orthogonal by Löwdin's method, and our own script averages over energy, so counts and shares are approximate.", "A shell's centre is the mean energy of the middle 80% of its filled states, over all its element's atoms, and its marks are the means around their 10% and 90% points. Its count includes its share of the bonds, so a formally empty shell has one too.", "In our tests against measurement (in arXiv:1505.05245 and arXiv:2007.11150), r²SCAN put the d states of Zn and Cd 1.6 to 3.2 eV too high.", "Energies are from the Fermi level, and states are counted down to −17 eV. A shell may have gaps between its marks, so its centre is a mean and needn't be a level. Weight in a distant band can pull a mark far out, and the centre too.", "Densities of states are of both spins, and are converged to about 5%, except beside narrow peaks and in dips. Those at the Fermi level are averaged over about 0.1 eV, so beside a steep edge they take in its tail.", "The rest of the states lies in shells that aren't named, such as most elements' outer s, or in no orbital, as between the atoms. Most metals' empty p shells aren't projected on, so their neighbours' counts and shares take in part of that weight.", "These states are calculated without spin–orbit coupling, which would split Ta 5d."], "structure": {"cell": {"a": 3.731, "c": 8.886}, "sites": [["Ta", "2a", 0, 0, 0], ["Zn", "2c", 0, 0.5, 0.25], ["Ga", "2b", 0, 0, 0.5], ["Ga", "2d", 0, 0.5, 0.75]], "relaxed_in": "r²SCAN", "starting_structure": "a calculated one from the Alexandria database"}, "values": {"filled_shells": {"Ta 5d": {"electrons_per_atom": 4.4, "centre_eV": -2.19, "lower_mark_eV": -6.2, "upper_mark_eV": -0.5}, "Zn 3d": {"electrons_per_atom": 9.9, "centre_eV": -7.35, "lower_mark_eV": -7.7, "upper_mark_eV": -6.9}, "Ga 4s": {"electrons_per_atom": 1.2, "centre_eV": -6.58, "lower_mark_eV": -9.9, "upper_mark_eV": -2.4}, "Ga 4p": {"electrons_per_atom": 2.4, "centre_eV": -3.71, "lower_mark_eV": -8.4, "upper_mark_eV": -0.9}}, "states_at_the_fermi_level_per_eV_per_atom": 0.26, "mean_states_per_eV_per_atom_in_ranges_from_the_fermi_level": {"−1.5 to 0 eV": 0.53, "−0.3 to 0 eV": 0.29, "0 to 0.3 eV": 0.26, "0 to 1.5 eV": 0.2}, "shares_at_the_fermi_level_percent": {"Ta 5d": 64, "Ga 4p": 26, "Ga 4s": 2, "Zn 3d": 2, "the rest": 6}, "states_at_the_fermi_level_per_eV_per_atom_of_its_element": {"Ta 5d": 0.67, "Zn 3d": 0.016, "Ga 4s": 0.011, "Ga 4p": 0.14}}, "ground_state": {"method": "r²SCAN", "program": "our DFT code", "energy_above_hull_meV_per_atom": 40, "magnetic_order": "none"}, "notes_on_the_results": {"notes": ["Within 1.5 eV of the Fermi level the density of states, per eV and atom and averaged over about 0.1 eV, is highest (0.74) at −0.90 eV. It stays above half of that from −2.28 to −0.38 eV, which reaches beyond those 1.5 eV. Within 1.5 eV of the Fermi level it is lowest (0.092) at +1.30 eV."]}, "run_times": {"this_property": ["Our DFT code, r²SCAN single point with density of states (4 atoms, 10×10×10 k-mesh, 19×19×19 k-mesh for the density of states): 45 s on 4 vCPUs (AMD EPYC)."]}}